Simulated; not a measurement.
{"formula": "Li4NiPdO6", "space_group": "C2", "property": "electric field gradients and quadrupole couplings", "method": {"name": "r²SCAN+U (U = 2.4 eV on Ni)", "program": "our DFT code", "known_error": "In our tests on 74 crystals, none a known magnet or with a U, 83 quadrupole couplings lay typically 10% from the measured ones, but small ones can be far off, and in four salts with nearly degenerate d orbitals Fe's Mössbauer splittings were mostly 1.6 to 3 times too large."}, "notes": ["The gradients are for atoms at rest. Vzz is the tensor's principal value of largest size. A coupling is the size of eQVzz/h, for the isotope's tabulated quadrupole moment Q (Stone, IAEA, INDC(NDS)-0833, 2021). A site's number counts its element's sites in the structure's order.", "The gradient at Ni is less sure than the known error says. In our repeats of gradients over 0.3 × 10²¹ V/m² that passed our other checks, our DFT code's and VASP's sizes differed by over a quarter at 17 of 48 sites of Ni and 12 of 44 of Ir, against 4% of all others.", "The remaining notes are on the crystal's structure and ground state.", "In a compound of low-spin Fe, Co or Ni without moments, the gap in r²SCAN+U can be too wide as well as too narrow."], "caution": "Some of these results are doubtful; see the notes after them.", "values": {"sites": {"Li1": {"Vzz_1e21_V_per_m2": 0.039, "asymmetry": 0.58, "Vzz_axis": "at 65° to its shortest bond (to O)", "isotope": "7Li", "quadrupole_coupling_size_MHz": 0.037, "highest_NQR_line_MHz": 0.02}, "Li2": {"Vzz_1e21_V_per_m2": 0.139, "asymmetry": 0.41, "Vzz_axis": "towards a neighbouring O", "isotope": "7Li", "quadrupole_coupling_size_MHz": 0.134, "highest_NQR_line_MHz": 0.069}, "Li3": {"Vzz_1e21_V_per_m2": -0.168, "asymmetry": 0.14, "Vzz_axis": "towards a neighbouring O", "isotope": "7Li", "quadrupole_coupling_size_MHz": 0.163, "highest_NQR_line_MHz": 0.082}, "Li4": {"Vzz_1e21_V_per_m2": 0.008, "asymmetry": 0.99, "isotope": "7Li", "quadrupole_coupling_size_MHz": 0.0082, "highest_NQR_line_MHz": 0.0047}, "Ni": {"Vzz_1e21_V_per_m2": 0.48, "asymmetry": 0.96, "isotope": "61Ni", "quadrupole_coupling_size_MHz": 1.89, "highest_NQR_line_MHz": 1.08}, "Pd": {"Vzz_1e21_V_per_m2": null}, "O1": {"Vzz_1e21_V_per_m2": -12.8, "asymmetry": 0.29, "isotope": "17O", "quadrupole_coupling_size_MHz": 7.93, "highest_NQR_line_MHz": 2.34}, "O2": {"Vzz_1e21_V_per_m2": -13.2, "asymmetry": 0.31, "isotope": "17O", "quadrupole_coupling_size_MHz": 8.19, "highest_NQR_line_MHz": 2.41}, "O3": {"Vzz_1e21_V_per_m2": -13.3, "asymmetry": 0.29, "isotope": "17O", "quadrupole_coupling_size_MHz": 8.21, "highest_NQR_line_MHz": 2.42}}}, "structure": {"cell": {"a": 4.979, "b": 8.624, "c": 5, "beta": 109.42}, "sites": [["Li", "2a", 0, 0, 0], ["Li", "2a", 0, 0.3283, 0], ["Li", "2a", 0, 0.6749, 0], ["Li", "2b", 0, 0.1664, 0.5], ["Ni", "2b", 0, 0.8334, 0.5], ["Pd", "2b", 0, 0.5001, 0.5], ["O", "4c", 0.2248, 0.6754, 0.73], ["O", "4c", 0.2362, 0.8381, 0.2745], ["O", "4c", 0.2386, 0.9861, 0.7286]], "relaxed_in": "r²SCAN+U (U = 2.4 eV on Ni)", "starting_structure": "a calculated one from the Open Quantum Materials Database"}, "ground_state": {"method": "r²SCAN+U", "program": "our DFT code", "energy_above_hull_meV_per_atom": 4, "magnetic_order": "none"}, "notes_on_the_results": {"notes": ["In 10²¹ V/m², Vzz comes out as +0.74 (asymmetry 0.63) at Pd. That isn't given as a value, since it's what is left of large parts that cancel, on which our codes have disagreed.", "Where the asymmetry is near 1, Vzz's sign and axis say little."]}, "run_times": {"this_property": ["Our DFT code, r²SCAN+U single point with electric field gradients (12 atoms, 448 k-points): 77 s on 4 vCPUs (Intel Xeon)."]}}